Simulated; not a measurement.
{"formula": "HfZrW4", "space_group": "F-43m", "property": "electric field gradients and quadrupole couplings", "method": {"name": "r²SCAN", "program": "dft", "known_error": "In our tests on 74 crystals, 83 quadrupole couplings of various elements lay typically 10% from the measured ones, and within 25% four times in five, though small ones can be far off."}, "notes": ["The gradients are for atoms at rest. Vzz is the tensor's principal value of largest size.", "Spin–orbit coupling is left out, which can move the gradients at and beside Hf and W. In our tests it moved some heavy elements' by next to nothing, and Bi's in Bi₂Se₃ by over half.", "We haven't compared a gradient at W with measurement, so the known error doesn't cover it."], "values": {"sites": {"Hf": {"Vzz_1e21_V_per_m2": 0.0}, "Zr": {"Vzz_1e21_V_per_m2": 0.0}, "W": {"Vzz_1e21_V_per_m2": -12.1, "asymmetry": 0.0, "Vzz_axis": "along ⟨111⟩"}}}, "structure": {"cell": {"a": 7.609}, "sites": [["Hf", "4a", 0, 0, 0], ["Zr", "4c", 0.25, 0.25, 0.25], ["W", "16e", 0.625, 0.625, 0.625]], "relaxed_in": "r²SCAN", "starting_structure": "a calculated one from the Materials Project"}, "ground_state": {"method": "r²SCAN", "program": "dft", "energy_above_hull_meV_per_atom": 0, "magnetic_order": "none"}, "notes_on_the_results": {"notes": ["Among the atoms of W, Vzz lies along 4 different directions.", "By Löwdin's projections, W's d orbitals hold 5.06 electrons, and dxy + dx²−y² − (dxz + dyz)/2 − dz² is −0.06, with z along the axis of Vzz. These counts move charge from anions to cations, so they compare only between sites with like neighbours, and to about 0.03 electron. A positive imbalance makes Vzz more positive, but uneven p orbitals, which aren't counted, often outweigh it."]}, "run_times": {"this_property": ["r²SCAN single point with electric field gradients, 2 runs (6 atoms): 18 s (12×12×12 k-mesh) and 23 s (15×15×15 k-mesh) on 4 vCPUs (AMD EPYC).", "r²SCAN single point (6 atoms, 9×9×9 k-mesh): 11 s on 4 vCPUs (AMD EPYC).", "Together these used 3.5 vCPU-minutes."]}}